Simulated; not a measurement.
{"formula": "Co7Ir", "space_group": "Fm-3m", "property": "phonon spectrum", "method": {"name": "harmonic phonons by finite displacements in r²SCAN", "program": "The DFT code for the forces and phonopy 4.13 for the interpolation, with our own scripts for the force constants and sums", "known_error": "In our tests on crystals that r²SCAN makes magnetic metals, the highest optical frequency at Γ, without any longitudinal shift, was typically 4% from the measured one and at worst 19% (12 crystals), but it gave a stable ferromagnet (hcp Co) a large imaginary mode in two programs."}, "notes": ["The force constants are from frozen waves at 3 distinct wavevectors, on a superlattice that is at least 10 Å across.", "The electrons are smeared by 0.15 eV, which weakens any anomaly that comes from the Fermi surface.", "The sums over the modes are given whether or not the crystal survives to each temperature, and leave out anharmonicity, thermal expansion, the electrons' part and the spins' part.", "The k-points can move a metal's low modes far: in our tests a denser mesh raised one by half in one metal, and made a large imaginary one real in another.", "An instability that the Fermi surface causes between the calculated wavevectors could be missed, as could a weak one to a uniform strain.", "The Debye temperature is that of a Debye spectrum with the same mean frequency, and can lie far from the usual one, which rests on the sound waves.", "The dispersion's lines are in the reciprocal axes of the conventional cell, and run from Γ up to the wave that doubles the primitive cell. A point with * is interpolated, which is least sure for the lowest branches, and can make a real mode imaginary.", "The values leave out spin–orbit coupling.", "The remaining notes are on the crystal's structure and ground state.", "r²SCAN puts the magnetic metals Cr, Fe and Co too low in energy beside many of their compounds, so one that has been made can seem unstable, most of all where that element is among its competing phases.", "The magnetic orders were compared without spin–orbit coupling, which is strong on Ir, and can change which is lowest.", "r²SCAN can give a metal moments that are too large, or that the real one lacks, and can choose the wrong order."], "structure": {"cell": {"a": 7.168}, "sites": [["Co", "4a", 0, 0, 0], ["Co", "24d", 0, 0.25, 0.25], ["Ir", "4b", 0.5, 0.5, 0.5]], "relaxed_in": "r²SCAN", "starting_structure": "a calculated one from the Alexandria database"}, "values": {"has_imaginary_modes": false, "highest_frequency_cm-1": 281, "optical_frequencies_at_gamma_cm-1": [109, 109, 109, 128, 128, 154, 154, 154, 177, 177, 177, 212, 212, 212, 248, 249, 249, 249, 277, 277, 277], "frequencies_at_zone_boundary_cm-1": {"L": [91, 91, 112, 112, 149, 149, 159, 168, 170, 170, 198, 198, 202, 206, 207, 221, 229, 229, 235, 258, 258, 263, 263, 278], "X": [119, 119, 145, 148, 148, 159, 159, 159, 170, 192, 195, 203, 203, 210, 210, 222, 227, 227, 251, 252, 252, 260, 260, 281]}, "dispersion_cm-1": {"(ζ, 0, 0)": {"ζ = 0": [0, 0, 0, 109, 109, 109, 128, 128, 154, 154, 154, 177, 177, 177, 212, 212, 212, 248, 249, 249, 249, 277, 277, 277], "ζ = 1/4*": [47, 47, 62, 113, 113, 118, 131, 136, 156, 159, 159, 179, 179, 181, 216, 216, 218, 246, 246, 247, 247, 276, 276, 278], "ζ = 1/2*": [88, 88, 116, 122, 122, 137, 140, 156, 162, 167, 167, 185, 185, 190, 225, 225, 232, 236, 241, 243, 243, 274, 274, 279], "ζ = 3/4*": [113, 113, 135, 135, 142, 149, 166, 166, 168, 168, 180, 199, 200, 200, 221, 231, 233, 233, 243, 243, 245, 267, 267, 280], "ζ = 1": [119, 119, 145, 148, 148, 159, 159, 159, 170, 192, 195, 203, 203, 210, 210, 222, 227, 227, 251, 252, 252, 260, 260, 281]}, "(ζ, ζ, 0)": {"ζ = 0": [0, 0, 0, 109, 109, 109, 128, 128, 154, 154, 154, 177, 177, 177, 212, 212, 212, 248, 249, 249, 249, 277, 277, 277], "ζ = 1/4*": [42, 66, 98, 114, 117, 127, 136, 137, 159, 162, 165, 177, 180, 187, 214, 219, 228, 244, 244, 245, 246, 275, 276, 278], "ζ = 1/2*": [80, 119, 124, 136, 140, 147, 155, 163, 167, 177, 179, 187, 190, 208, 217, 230, 231, 235, 238, 239, 255, 270, 271, 276], "ζ = 3/4*": [108, 134, 136, 144, 156, 157, 158, 161, 175, 179, 194, 206, 206, 206, 216, 221, 224, 226, 242, 253, 258, 262, 263, 277], "ζ = 1": [119, 119, 145, 148, 148, 159, 159, 159, 170, 192, 195, 203, 203, 210, 210, 222, 227, 227, 251, 252, 252, 260, 260, 281]}, "(ζ, ζ, ζ)": {"ζ = 0": [0, 0, 0, 109, 109, 109, 128, 128, 154, 154, 154, 177, 177, 177, 212, 212, 212, 248, 249, 249, 249, 277, 277, 277], "ζ = 1/8*": [32, 32, 66, 111, 111, 118, 132, 132, 156, 158, 158, 178, 178, 182, 212, 217, 217, 246, 247, 247, 247, 277, 277, 278], "ζ = 1/4*": [60, 60, 114, 114, 122, 139, 139, 140, 161, 167, 167, 180, 180, 193, 210, 229, 229, 241, 243, 243, 244, 274, 274, 279], "ζ = 3/8*": [81, 81, 114, 114, 146, 146, 151, 166, 170, 170, 175, 191, 191, 206, 208, 230, 233, 233, 239, 248, 248, 270, 270, 279], "ζ = 1/2": [91, 91, 112, 112, 149, 149, 159, 168, 170, 170, 198, 198, 202, 206, 207, 221, 229, 229, 235, 258, 258, 263, 263, 278]}}, "density_of_states": {"bin_width_cm-1": 20, "percent_of_modes": [0, 0, 0, 1, 2, 6, 8, 11, 15, 9, 10, 14, 10, 12, 0]}, "mean_frequency_cm-1": 193, "mean_frequency_by_element_cm-1": {"Co": 200, "Ir": 142}, "debye_temperature_of_the_mean_frequency_K": 370, "widest_gap_cm-1": 0, "zero_point_energy_meV_per_atom": 35.9, "vibrational_free_energy_meV_per_atom": {"50 K": 36, "100 K": 33, "200 K": 19, "298 K": -6, "600 K": -125, "1000 K": -342}, "vibrational_entropy_J_per_K_mol_atoms": {"50 K": 1.4, "100 K": 7.5, "200 K": 19.9, "298 K": 28.8, "600 K": 45.5, "1000 K": 58.1}, "isochoric_heat_capacity_J_per_K_mol_atoms": {"50 K": 4.3, "100 K": 13.8, "200 K": 21.1, "298 K": 23.1, "600 K": 24.5, "1000 K": 24.8}, "isochoric_specific_heat_at_298_K_J_per_g_K": 0.306, "mean_on_site_force_constant_N_per_m": {"Co": 148, "Ir": 257}, "rms_displacement_along_one_axis_at_298_K_Å": {"Co": 0.066, "Ir": 0.053}, "rms_displacement_along_one_axis_at_0_K_Å": {"Co": 0.039, "Ir": 0.026}}, "ground_state": {"method": "r²SCAN", "program": "dft", "energy_above_hull_meV_per_atom": 12, "magnetic_order": "ferromagnetic"}, "notes_on_the_results": {"notes": ["The zone's boundary is listed only where a wave doubles the cell. The softest mode there has 66% of its kinetic energy on Ir and 34% on Co, and moves the atoms mostly across the wavevector. Ir moves furthest.", "The spectrum has no gap wider than 6 cm⁻¹.", "The forces are those of its calculated ferromagnetic order at 0 K."]}, "run_times": {"this_property": ["r²SCAN single point (8 atoms, 10×10×10 k-mesh, spin-polarised): 30 s on 4 vCPUs (Intel Xeon).", "r²SCAN single point, 10 runs (spin-polarised): from 1.7 min (8 atoms, 10×10×10 k-mesh) to 6.5 min (16 atoms, 500 k-points) on 16 vCPUs (Intel Xeon), summing to 35 min.", "phonopy, phonon spectrum and thermal properties from given force constants (8 atoms): 2 s on 4 vCPUs (AMD EPYC).", "phonopy, phonon density of states from given force constants (8 atoms): 2 s on 4 vCPUs (AMD EPYC).", "phonopy, phonon dispersion from given force constants (8 atoms): 1 s on 4 vCPUs (AMD EPYC).", "Together these used 9.4 vCPU-hours."]}}